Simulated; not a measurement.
{"formula": "MgZrN2", "space_group": "R-3m", "property": "point defect", "of": {"defect": "Er on Zr's site"}, "method": {"name": "HSE06 supercell at one k-point, with the atoms held where r²SCAN left them after a search in PBEsol, and corrected for its size, with the 4f electrons of Er held in the core, as many as Er³⁺ has", "program": "VASP 6.6.1, with our DFT code for the band gap and the permittivities, and pydefect 0.10.1 for the correction", "known_error": "This sort of defect wasn't checked systematically, but donors' levels deeper than 0.1 eV were 0.3 eV from measured ones on average, and anion vacancies' 0.5 eV; any level at which the 4f shell of Er gains or loses an electron is missing, and so is any charge that needs one."}, "notes": ["Charges from +1 to −1 were calculated, in a supercell of 60 atoms whose images lie 9.6 Å apart. There, at one mean-value k-point, away from Γ, VASP relaxed eight defect structures with PBEsol, and then, with r²SCAN, the best at each charge that the defect held. A relaxation stops, often at its first step in the second functional, once it is predicted to gain under 4 meV more in the first or 8 meV in the second, and that gain is counted. One that runs out of steps may have up to 50 meV left. The size correction (after Kumagai and Oba) uses a static permittivity of 24 to 62 by axis.", "The 4f electrons of Er are held in the core, so any band edge, level or trapping that they would bring is left out.", "Only the nearest neighbours are listed, so longer bonds may be left out.", "A shallow level's depth isn't the hybrid's own, since the model takes its mass and permittivity from the study in r²SCAN.", "The remaining notes are on the crystal's structure and ground state.", "The gap in r²SCAN is typically 20 to 30% too narrow, by our tests."], "caution": "Some of these results are doubtful; see the notes after them.", "structure": {"cell": {"a": 3.214, "c": 15.383}, "sites": [["Mg", "3a", 0, 0, 0], ["Zr", "3b", 0, 0, 0.5], ["N", "6c", 0, 0, 0.2461]], "relaxed_in": "r²SCAN", "starting_structure": "a calculated one from the Alexandria database"}, "values": {"host_band_gap_eV": 2.04, "stable_charges": [0, -1], "transition_levels": [{"charges": "0/-1", "above_valence_band_eV": 0.0, "below_conduction_band_eV": 2.04, "kind": "shallow acceptor"}]}, "ground_state": {"method": "r²SCAN", "program": "our DFT code", "energy_above_hull_meV_per_atom": 11, "magnetic_order": "none"}, "notes_on_the_results": {"notes": ["VASP then ran HSE06 on two of the defect's structures and on the perfect cell, with the atoms held. Those are the states that were stable in r²SCAN or might become so, and the hybrid hasn't tested any other charge. The valence-band top is the perfect cell's highest level, moved by r²SCAN's step from its k-point to the true top, and the gap of 2.0 eV is HSE06's by our DFT code.", "As the Fermi level rises through the gap, the defect's charge goes from 0 to −1. (0/−1) is shallow: no deeper state of its hole was found, and a hydrogen-like model with a calculated band mass of 0.72 free-electron masses binds it by under 0.01 eV. No positive state was found to be stable in the gap.", "Counting from the valence-band top, the study from r²SCAN's energies, in the same gap, has (0/−1) shallow, under 0.01 eV from the valence-band top by a hydrogen-like model.", "At a charge of −1, it has 6 N at 2.30 Å, where Zr had 6 N at 2.22 Å.", "In HSE06 some of the charge is in a band at a charge of 0, so that state is left out.", "These further numbers aren't settled. A state at a charge of 0 isn't counted, since some of the charge is in a band. If it is counted, then by HSE06's own states, at 0 and −1, (0/−1) lies 0.11 eV above the valence-band top. The energy of so spread a hole depends on the cell. At its one k-point, the perfect crystal's highest filled level lies 0.17 eV below the valence-band top, and the hole gains up to 0.19 eV by exchange with itself.", "The remaining notes are on the crystal's structure and ground state.", "The crystal lies 11 meV per atom above another structure of this formula, one from the Materials Project in space group I4_1/amd."]}, "run_times": {"this_property": ["Our DFT code, r²SCAN single point (4 atoms, 196 k-points): 5 s on 4 vCPUs (AMD EPYC).", "Our DFT code, HSE06 single point with band energies (4 atoms, 432 k-points, bands at 2 k-points): 21 s on 16 vCPUs (AMD EPYC).", "Our DFT code, r²SCAN single point with band energies (4 atoms, 500 k-points, bands at 4 k-points): 5 s on 4 vCPUs (AMD EPYC).", "Our DFT code, r²SCAN DFPT Γ-point phonons, permittivity and Born charges with their ground state (4 atoms, 338 k-points, further k-points of its own for the field's response): 26 s on 4 vCPUs (AMD EPYC).", "pydefect, finite-size charge corrections, 9 runs: 2 to 3 s each on 4 vCPUs, summing to 20 s.", "Its runs, timed or not, include those on the perfect crystal, and the semilocal search for the defect's structures."]}}